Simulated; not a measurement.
{"formula": "BaCaCoN2", "space_group": "C2/m", "property": "phonon spectrum", "method": {"name": "harmonic phonons by finite displacements in r²SCAN", "program": "The DFT code for the forces and phonopy 4.13 for the interpolation, with our own scripts for the force constants and sums", "known_error": "In our tests of r²SCAN on magnetic insulators, mostly with a U, the highest optical frequency at Γ, without any longitudinal shift, was typically 1% from the measured one and at worst 35% (17 crystals), and the entropy, which lacks the spins' part, up to 22% too low (4)."}, "notes": ["The force constants are from frozen waves at 6 distinct wavevectors, on a superlattice that is at least 9 Å across.", "The LO–TO splitting is from Born charges and ε∞ found by perturbation theory with PBEsol+U, on the crystal as relaxed in PBEsol+U, with a U of 3.32 eV on Co, so the longitudinal modes and the highest frequency are less sure than the rest.", "The sums over the modes are given whether or not the crystal survives to each temperature, and leave out anharmonicity, thermal expansion and the spins' part.", "An instability between the calculated wavevectors could be missed, as could a weak one to a uniform strain.", "The Debye temperature is that of a Debye spectrum with the same mean frequency, and can lie far from the usual one, which rests on the sound waves.", "The dispersion's lines are in the reciprocal axes of the conventional cell, and run from Γ up to the wave that doubles the primitive cell. A point with * is interpolated, which is least sure for the lowest branches, and can make a real mode imaginary. At ζ = 0 the longitudinal modes have their shift for that direction. On a superlattice under 10 Å across, a low mode with * can be off by half or more, as one was in our test of HfVGe. Here the interpolation may well make the lowest modes too soft.", "Wavevectors q are in the reciprocal axes of the conventional cell.", "The remaining notes are on the crystal's structure and ground state.", "r²SCAN can choose the wrong magnetic order, or give one to a crystal that really has none."], "caution": "Some of these results are doubtful; see the notes after them.", "values": {"has_imaginary_modes": false, "highest_frequency_cm-1": 657, "optical_frequencies_at_gamma_cm-1": [68, 92, 104, 108, 139, 139, 145, 162, 171, 173, 203, 235, 254, 262, 272, 278, 286, 287, 324, 327, 334, 382, 432, 500, 563, 615, 645], "frequencies_at_zone_boundary_cm-1": {"q = (0, 0, 1/2)": [46, 50, 51, 68, 91, 98, 103, 126, 133, 145, 165, 172, 193, 209, 240, 251, 267, 269, 279, 287, 290, 315, 323, 345, 393, 430, 505, 558, 635, 650], "q = (1, 0, 1/2)": [52, 65, 66, 72, 83, 96, 108, 131, 137, 147, 150, 177, 198, 205, 227, 244, 263, 265, 273, 282, 298, 332, 335, 347, 389, 430, 581, 634, 636, 654], "q = (1/2, 1/2, 1/2)": [52, 74, 86, 88, 98, 103, 111, 129, 142, 153, 162, 173, 204, 207, 224, 252, 269, 277, 299, 300, 328, 336, 343, 368, 375, 417, 533, 593, 598, 644], "q = (1, 0, 0)": [60, 73, 77, 77, 100, 100, 102, 119, 142, 142, 142, 167, 192, 214, 238, 244, 255, 264, 273, 288, 295, 330, 332, 341, 396, 419, 570, 610, 638, 657], "q = (1/2, 1/2, 0)": [65, 74, 80, 86, 98, 111, 112, 128, 148, 161, 164, 165, 205, 208, 222, 253, 262, 276, 289, 293, 324, 351, 353, 354, 378, 415, 550, 583, 601, 645]}, "dispersion_cm-1": {"(ζ, 0, 0)": {"ζ = 0": [0, 0, 0, 68, 92, 104, 118, 139, 145, 156, 162, 171, 180, 203, 235, 254, 268, 272, 278, 286, 287, 326, 327, 334, 394, 432, 563, 575, 636, 645], "ζ = 1/2*": [42, 49, 66, 75, 90, 98, 120, 123, 144, 145, 163, 165, 183, 210, 234, 251, 259, 266, 278, 283, 296, 327, 329, 337, 394, 425, 565, 588, 643, 653], "ζ = 1": [60, 73, 77, 77, 100, 100, 102, 119, 142, 142, 142, 167, 192, 214, 238, 244, 255, 264, 273, 288, 295, 330, 332, 341, 396, 419, 570, 610, 638, 657]}, "(0, ζ, 0)": {"ζ = 0": [0, 0, 0, 68, 92, 104, 108, 139, 139, 146, 171, 173, 185, 203, 235, 254, 262, 272, 278, 287, 293, 324, 334, 380, 382, 432, 500, 563, 615, 645], "ζ = 1/2*": [62, 67, 87, 90, 98, 105, 116, 130, 149, 152, 165, 168, 207, 208, 221, 256, 257, 277, 288, 302, 314, 349, 358, 364, 377, 415, 529, 591, 598, 646], "ζ = 1": [60, 73, 77, 77, 100, 100, 102, 119, 142, 142, 142, 167, 192, 214, 238, 244, 255, 264, 273, 288, 295, 330, 332, 341, 396, 419, 570, 610, 638, 657]}, "(0, 0, ζ)": {"ζ = 0": [0, 0, 0, 68, 92, 104, 109, 139, 145, 151, 162, 171, 183, 203, 235, 254, 263, 272, 278, 286, 287, 327, 334, 346, 393, 432, 500, 563, 636, 645], "ζ = 1/4*": [27, 27, 52, 64, 84, 99, 113, 132, 141, 145, 164, 172, 189, 205, 238, 252, 265, 270, 278, 287, 289, 324, 325, 346, 393, 431, 502, 561, 635, 648], "ζ = 1/2": [46, 50, 51, 68, 91, 98, 103, 126, 133, 145, 165, 172, 193, 209, 240, 251, 267, 269, 279, 287, 290, 315, 323, 345, 393, 430, 505, 558, 635, 650]}}, "density_of_states": {"bin_width_cm-1": 40, "percent_of_modes": [1, 9, 13, 12, 7, 8, 11, 9, 9, 4, 3, 0, 0, 2, 4, 3, 4]}, "mean_frequency_cm-1": 262, "mean_frequency_by_element_cm-1": {"Ba": 98, "Ca": 206, "Co": 215, "N": 396}, "debye_temperature_of_the_mean_frequency_K": 503, "widest_gap_cm-1": 68, "branch_groups": [{"branches": 25, "range_cm-1": [0, 396], "kinetic_energy_percent": {"N": 30, "Ba": 24, "Ca": 24, "Co": 22}}, {"branches": 1, "range_cm-1": [414, 432], "kinetic_energy_percent": {"N": 94}}, {"branches": 4, "range_cm-1": [500, 657], "kinetic_energy_percent": {"N": 89, "Co": 11}}], "zero_point_energy_meV_per_atom": 48.8, "vibrational_free_energy_meV_per_atom": {"50 K": 48, "100 K": 46, "200 K": 31, "298 K": 8, "600 K": -102, "1000 K": -307}, "vibrational_entropy_J_per_K_mol_atoms": {"50 K": 2.7, "100 K": 8.3, "200 K": 18.7, "298 K": 26.6, "600 K": 42.6, "1000 K": 54.9}, "isochoric_heat_capacity_J_per_K_mol_atoms": {"50 K": 5.1, "100 K": 11.4, "200 K": 18.3, "298 K": 21.3, "600 K": 23.9, "1000 K": 24.5}, "isochoric_specific_heat_at_298_K_J_per_g_K": 0.402, "mean_on_site_force_constant_N_per_m": {"Ba": 93, "Ca": 113, "Co": 217, "N": 149}, "rms_displacement_along_one_axis_at_298_K_Å": null, "rms_displacement_along_one_axis_at_0_K_Å": null, "rms_displacement_by_axis_at_298_K_Å": null}, "structure": {"cell": {"a": 12.261, "b": 4.959, "c": 8.224, "beta": 130.26}, "sites": [["Ba", "4i", 0.0839, 0, 0.3607], ["Ca", "4i", 0.3094, 0, 0.1632], ["Co", "4i", 0.3733, 0, 0.8794], ["N", "4i", 0.1929, 0, 0.7877], ["N", "4i", 0.4878, 0, 0.8111]], "relaxed_in": "r²SCAN", "starting_structure": "a calculated one, made by putting other elements into a structure from the Materials Project or the Crystallography Open Database and relaxing it with the learned potential PET-OMat"}, "ground_state": {"method": "r²SCAN", "program": "dft", "energy_above_hull_meV_per_atom": 55, "magnetic_order": "antiferromagnetic"}, "notes_on_the_results": {"notes": ["No mode is imaginary at the wavevectors that were calculated. Between them the interpolation dips to 4i cm⁻¹ in a few modes, which is probably its own error.", "The optical frequencies at Γ are without the shift of the longitudinal modes, which takes none above the highest.", "The zone's boundary is listed only where a wave doubles the cell. The softest mode there has 33% of its kinetic energy on Ba, 31% on Co, 22% on Ca and 14% on N, and moves the atoms mostly along a.", "The displacements are unsettled and may be far off, and the sums at 50 to 200 K are less sure than the rest, since they rest on the longest waves, which the interpolation makes too soft.", "The forces are those of its calculated antiferromagnetic order at 0 K.", "The remaining notes are on the crystal's structure and ground state.", "Without a U, the gap in r²SCAN of a compound with moments on an open d shell can be several times too narrow."]}, "run_times": {"this_property": ["r²SCAN single point, 83 runs (spin-polarised): from 38 s (10 atoms, 360 k-points) to 2.0 min (20 atoms, 180 k-points) on 16 vCPUs, summing to 1.7 h.", "PBEsol+U single point, 6 runs (10 atoms, spin-polarised): from 8 s (30 k-points, light settings) to 55 s (240 k-points) on 4 vCPUs (AMD EPYC), summing to 2.6 min.", "PBEsol+U search for the lowest filling of the orbitals, 2 runs (10 atoms, 18 k-points, spin-polarised, light settings): 7 to 12 s each on 4 vCPUs (AMD EPYC).", "PBEsol+U relaxation (10 atoms, 96 k-points, spin-polarised, 6 steps): 19 s on 16 vCPUs (AMD EPYC).", "PBEsol+U single point with band energies, 3 runs (10 atoms, 240 k-points, spin-polarised): from 17 s (bands at 34 k-points) to 33 s (bands at 208 k-points) on 16 vCPUs (AMD EPYC), summing to 75 s.", "PBEsol+U DFPT permittivity and Born charges with their ground state (10 atoms, 144 k-points, further k-points of its own for the field's response, spin-polarised): 77 s on 16 vCPUs (AMD EPYC).", "phonopy, phonon spectrum and thermal properties from given force constants (10 atoms): 4 s on 4 vCPUs (AMD EPYC).", "phonopy, phonon density of states from given force constants (10 atoms): 2 s on 4 vCPUs (AMD EPYC).", "phonopy, phonon dispersion from given force constants (10 atoms): 2 s on 4 vCPUs (AMD EPYC).", "Together these used 29 vCPU-hours."]}}